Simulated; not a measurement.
{"compound": "In(C9H19N)(C3HF6O)3", "formula": "C18H22F18InNO3", "g_per_mol": 757.2, "ligands_with_charges_guessed_from_their_bond_lengths": {"C9H19N": "CC1(C)CCCC(C)(C)N1, bound by 1 N", "C3HF6O": "[O-]C(C(F)(F)F)C(F)(F)F, bound by 1 O"}, "crystal": "The start is a measured structure (at 223 K, Liliana A. Mîinea et al., 1999, doi:10.1021/ic990315j; COD 4322264). As it's used here, it's in P2_1/c and is made of molecules, with 4 C18H22F18InNO3 in a primitive cell.", "method": "Plane-wave PAW DFT in VASP 6.6.1, at 520 eV, without spin–orbit coupling. rev-vdW-DF2 relaxed the crystal, with its cell and in its starting symmetry unless a mode at Γ proved clearly unstable, and the free molecule. r²SCAN-D4, r²SCAN+rVV10 and, in all but the dearest crystals, PBE0-D4 are single points on those structures. The compound is taken to stay this crystal and to evaporate whole: melting, other crystal forms, the loss of a ligand and decomposition weren't calculated, so a value doesn't show that it can be sublimed. Each molecule is in a cube that keeps it over 9 Å from its images, with a dipole correction. The crystal's k-mesh is 2×1×1 for its energies, in a primitive cell of 11.3×14.4×17.5 Å, and repeats over at least 10.5 Å for its relaxation. PBE0's exact exchange is cut off at 7 Å in both phases. No larger or smaller molecule was tried in the vapour. Every method shares rev-vdW-DF2's harmonic vibrations. The crystal has no thermal expansion or disorder, which overstates the entropy of sublimation and the pressure. The gas is ideal, with one conformer and any mirror image. Above its melting point the real pressure is the liquid's, which is lower. The vibrations come from finite differences, of 0.007 Å in the gas and 0.015 Å in the crystal, in a cell of 252 atoms at one k-point, with Phonopy and no dipole–dipole correction. Imaginary modes count as real, and none as under 8 cm⁻¹. By our own approximation, each group that can turn has a weak further spring, so that its entropy tends to a free rotor's and doesn't grow without limit.", "known_errors": ["In a check against measurements, rev-vdW-DF2 met our marks for enthalpies and temperatures, but missed our mark for changes between like compounds. They're mostly halides, carbonyls, cyclopentadienyls and β-diketonates, with no amide or alkoxide. Some vibrations, single points and gases' shapes were redone after its first scores.", "On 69 measured crystals the enthalpy's mean error was 13% in rev-vdW-DF2, 13% in r²SCAN-D4, 19% in r²SCAN+rVV10 and 11% in PBE0-D4, with biases of +8%, +3%, +17% and +3%. Part of that is the measurements', as two of one compound differ by 13% on average, in the 39 that have several. In rev-vdW-DF2 the change between 92 like pairs was off by 14 kJ/mol (81% of its mean size), with the right sign in 40 of the 53 changes of 10 kJ/mol or more.", "On 29, the kelvins at which a measured pressure is reached were off by 8%, 12%, 8% and 12%, in that order of methods, and the pressures by a mean 1.0, 1.6, 1.0 and 1.7 powers of ten. For the 16 metal-organics, hypothetical packings included, log10 of the calculated pressure over the measured one averaged +1.2, +1.9, +0.1 and +2.4, and 9 M(acac)3's entropies of sublimation were 12 to 20% too high, which r²SCAN+rVV10's high enthalpies offset.", "Hypothetical packings were off by 24% in 25 enthalpies and 15% in 6 temperatures, in rev-vdW-DF2. The worst temperature, ZrBr4's, was off by -44%.", "A second DFT program, our DFT code, repeated 44 early crystals' static energies on the same structures. It differed by a mean 1.5% in r²SCAN+rVV10, but was always lower in rev-vdW-DF2: by 4 to 7% for compounds with carbon, and by up to 18% for halides.", "In small crystals, 680 eV (six tested) or finer grids (five) moved the static energies by 0.6% at most. Another 3 Å on the least vacuum and the mesh's least repeat (eleven) moved them by up to 0.3%, or 2% in SbI3. A larger cell for the vibrations moved six crystals' entropies by up to 1.6%, and their lowest optical modes by up to 7%, but in 39 whose first cell had forces of over 0.04 eV/Å it moved the entropy by up to 6%, and in 17 of those a low mode by 10 to 58%. ", "For a random 30 early molecules of over 35 atoms, a longer search of the gas's shapes, from another seed, gained at most 0.6 kJ/mol (0.3% of the static energy). "], "spin": {"net_unpaired_electrons": "0", "about": "No other spin of the crystal's own molecule was calculated."}, "sublimation": [{"change": "In(C9H19N)(C3HF6O)3, crystal → In(C9H19N)(C3HF6O)3, gas", "static_energy_kJ_per_mol": {"rev-vdW-DF2": 140.9, "r²SCAN-D4": 131.0, "r²SCAN+rVV10": 162.8, "PBE0-D4": 117.1, "range": "45.7 kJ/mol, 33% of their mean size"}, "enthalpy_at_298_K_kJ_per_mol": {"rev-vdW-DF2": 135.9, "r²SCAN-D4": 126.0, "r²SCAN+rVV10": 157.8, "PBE0-D4": 112.0, "range": "45.8 kJ/mol, 34% of their mean size"}, "entropy_at_298_K_and_1_bar_J_per_mol_K": 280, "zero_point_change_kJ_per_mol": -3.4}], "vapour_pressure_over_the_crystal": {"°C": [25, 75, 125, 175], "log10_Pa": {"r²SCAN-D4": [-2.4, 0.7, 3.1, 4.9], "r²SCAN+rVV10": [-8.0, -4.0, -1.1, 1.2], "PBE0-D4": [0.0, 2.8, 4.9, 6.5]}, "K_at_which_it_is_133_Pa_(1_Torr)": {"rev-vdW-DF2": 406, "r²SCAN-D4": 376, "r²SCAN+rVV10": 473, "PBE0-D4": 334, "range": "139 K, 35% of their mean size"}}, "parts_of_the_first_static_energy_kJ_per_mol": {"parting_the_rigid_molecules_in_rev-vdW-DF2": 149.8, "their_relaxing_in_the_gas_in_rev-vdW-DF2": -8.9, "the_D4_term_of_r²SCAN-D4": 75.2, "the_D4_term_of_PBE0-D4": 114.6}, "in_rev-vdW-DF2": {"mean_bonds_Å": {"measured": {"In–O": 2.012, "In–N": 2.2}, "relaxed_crystal": {"In–O": 2.056, "In–N": 2.227}, "gas": {"In–O": 2.051, "In–N": 2.248}}, "crystal": {"density_g_per_cm3": 1.901, "short_contacts_between_molecules_Å": {"F···H": 2.3, "F···F": 2.78, "H···H": 2.43}, "lowest_optical_modes_at_Γ_cm-1": "15 16 17 19 20 21 23 23 24 24 25 26", "space_group": "P2_1/c", "hall_symbol": "-P 2ybc", "cell_Å_and_degrees": [14.448, 11.305, 17.946, 90.0, 115.486, 90.0], "fractional_sites": "In 0.2570 0.1897 0.5471; F 0.3701 0.5003 0.6767; F 0.3743 0.4246 0.7909; F 0.2645 0.5652 0.7261; F 0.1060 0.4230 0.7106; F 0.2071 0.2722 0.7695; F 0.0876 0.2571 0.6423; F 0.2305 0.4616 0.4827; F 0.0682 0.5005 0.4482; F 0.1307 0.5207 0.3567; F 0.9274 0.3249 0.3449; F 0.9919 0.3594 0.2560; F 0.9968 0.1804 0.3050; F 0.4872 0.2289 0.4187; F 0.5492 0.4008 0.4749; F 0.3852 0.3827 0.3925; F 0.5052 0.2213 0.6621; F 0.6178 0.3111 0.6296; F 0.5604 0.1345 0.5795; O 0.2887 0.2751 0.6558; O 0.1173 0.2562 0.4650; O 0.3594 0.2183 0.4969; N 0.2715 0.9935 0.5549; C 0.1919 0.9676 0.6548; C 0.3798 0.0014 0.7033; C 0.2209 0.9892 0.4062; C 0.0865 0.9527 0.4556; C 0.3106 0.4659 0.7150; C 0.1585 0.3324 0.6971; C 0.1328 0.4523 0.4196; C 0.0059 0.2974 0.3254; C 0.4663 0.3269 0.4527; C 0.5327 0.2410 0.5989; C 0.2278 0.7439 0.5599; C 0.3045 0.8076 0.6368; C 0.2259 0.8002 0.4819; C 0.2332 0.3722 0.6614; C 0.1117 0.3203 0.3970; C 0.4409 0.2967 0.5257; C 0.2848 0.9413 0.6376; C 0.1990 0.9327 0.4745; H 0.1701 0.0618 0.6449; H 0.2124 0.9480 0.7201; H 0.1246 0.9138 0.6176; H 0.4464 0.9916 0.6891; H 0.3994 0.9590 0.7633; H 0.3669 0.0961 0.7105; H 0.3033 0.9913 0.4218; H 0.1908 0.0803 0.3927; H 0.1818 0.9384 0.3489; H 0.0605 0.8982 0.4936; H 0.0395 0.9289 0.3907; H 0.0710 0.0465 0.4627; H 0.1504 0.7438 0.5581; H 0.2505 0.6506 0.5627; H 0.3827 0.7946 0.6416; H 0.3042 0.7694 0.6932; H 0.1699 0.7557 0.4259; H 0.3019 0.7895 0.4817; H 0.1848 0.4165 0.6021; H 0.1687 0.2947 0.3737; H 0.4260 0.3826 0.5485; H 0.3430 0.9847 0.5553"}, "gas": {"In(C9H19N)(C3HF6O)3": {"search": "The learned potential OrbMol-v2 relaxed 40 shaken starts, with any groups turned, and no other isomer tried. DFT relaxed the shape that it has in the crystal's start, and the potential's lowest. The second ended lower, by 0.7 kJ/mol.", "ligand_atoms_at_bonding_distance": "In has 1 N and 3 O", "dipole_D": 9.49, "symmetry_within_0.3_Å": {"symmetry_number": 1, "is_chiral": true}, "lowest_modes_cm-1": "10 12 14 22 26 27 31 32 34 37 40 41", "structure_Å": "In 0.315 0.255 0.262; F 1.155 -3.467 -1.783; F 3.285 -3.116 -1.385; F 2.500 -2.904 -3.427; F 3.092 -0.234 -3.678; F 4.180 -0.470 -1.784; F 2.602 1.045 -1.962; F -1.546 -1.264 -1.500; F -1.374 -0.389 -3.507; F -3.348 -0.592 -2.566; F -3.607 2.125 -2.927; F -2.244 3.414 -1.782; F -1.545 2.436 -3.617; F -3.449 -0.370 3.187; F -4.147 -2.153 2.109; F -3.802 -0.280 1.021; F 0.006 -2.747 2.376; F -1.957 -3.517 2.991; F -1.099 -1.758 3.994; O 1.688 -1.069 -0.458; O -0.520 1.276 -1.319; O -1.122 -0.291 1.629; N 1.101 1.548 1.924; C 3.562 1.209 1.428; C 2.287 -0.362 2.879; C -0.716 3.150 1.592; C 1.478 3.588 0.488; C 2.223 -2.685 -2.110; C 2.959 -0.232 -2.329; C -2.052 -0.280 -2.339; C -2.315 2.265 -2.517; C -3.327 -1.072 2.031; C -1.245 -2.377 2.791; C 2.658 3.453 3.475; C 2.776 1.952 3.724; C 1.242 3.789 3.017; C 1.873 -1.210 -1.833; C -1.857 1.081 -1.641; C -1.866 -1.456 1.722; C 2.455 1.107 2.478; C 0.805 3.034 1.747; H 3.287 0.678 0.506; H 4.463 0.720 1.827; H 3.832 2.241 1.175; H 3.196 -0.703 3.396; H 2.152 -1.017 2.002; H 1.436 -0.503 3.565; H -1.248 2.646 2.415; H -1.058 2.731 0.633; H -1.001 4.212 1.600; H 2.567 3.666 0.576; H 1.085 4.599 0.299; H 1.239 2.980 -0.399; H 3.400 3.784 2.729; H 2.888 4.004 4.400; H 2.080 1.665 4.536; H 3.788 1.682 4.067; H 1.131 4.869 2.825; H 0.536 3.539 3.831; H 0.978 -0.990 -2.449; H -2.550 1.067 -0.772; H -1.909 -2.062 0.794; H 0.413 1.221 2.624"}}}, "doubts": ["Some of these results are doubtful; see the notes after them."], "notes_on_the_results": {"doubts": ["Free In(C9H19N)(C3HF6O)3 has 3 modes under 15 cm⁻¹ in size. Unless it's only a group's turning, such a mode swings too far in the harmonic model, and each may overstate the pressure two to four times."]}, "run_times": ["r²SCAN single point on a molecule, to choose its spin, in VASP (63 atoms): 83 s on 16 vCPUs (AMD EPYC).", "rev-vdW-DF2 relaxation of a crystal and its cell in VASP (252 atoms): 2,186 s on 32 vCPUs (AMD EPYC).", "rev-vdW-DF2 force constants of a crystal by finite differences in VASP, 24 runs (252 atoms): 1,932 to 3,846 s each on 32 vCPUs (AMD EPYC, Intel Xeon).", "phonons and free energies from the force constants, in Phonopy (252 atoms): 8 s on 4 vCPUs (AMD EPYC).", "single points on a crystal, up to r²SCAN+rVV10, in VASP (252 atoms): 1,136 s on 32 vCPUs (Intel Xeon).", "single points on a crystal, up to PBE0, in VASP (252 atoms): 7,863 s on 32 vCPUs (AMD EPYC).", "rev-vdW-DF2 single point on a molecule in its crystal's shape, in VASP (63 atoms): 234 s on 16 vCPUs (AMD EPYC).", "a search of a molecule's shapes, with the learned potential OrbMol-v2 (63 atoms): 303 s on 8 vCPUs (AMD EPYC).", "rev-vdW-DF2 relaxation of a molecule in VASP, 2 runs (63 atoms): 1,873 to 2,707 s each on 16 vCPUs (AMD EPYC).", "rev-vdW-DF2 force constants of a molecule by finite differences in VASP, 13 runs (63 atoms): 2,684 to 4,165 s each on 16 vCPUs (AMD EPYC, Intel Xeon).", "single points on a molecule, up to r²SCAN+rVV10, in VASP (63 atoms): 933 s on 16 vCPUs (AMD EPYC).", "single points on a molecule, up to PBE0, in VASP (63 atoms): 1,928 s on 16 vCPUs (AMD EPYC)."]}